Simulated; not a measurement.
{"formula": "Pb2O(SO4)", "space_group": "C2/m", "property": "band gap under pressure", "method": {"name": "r²SCAN, from cells of slightly less and more volume with the shape and atoms relaxed, at 0 K", "program": "dft", "known_error": "In our tests of r²SCAN on nine mostly stiff crystals without moments, the gap's dE/d ln V was on average 1.0 eV from the measured one and its dE/dP 7 meV per GPa, though a soft crystal's error per GPa can be many times that."}, "notes": ["The slopes leave out spin–orbit coupling, which can change them.", "The remaining notes are on the crystal's structure and ground state.", "The gap in r²SCAN is typically 20 to 30% too narrow, by our tests.", "With spin–orbit coupling a gap in r²SCAN is usually too narrow, so it needn't be nearer the real one than the gap without."], "caution": "Some of these results are doubtful; see the notes after them.", "values": {"gap_slope_with_pressure_meV_per_GPa": null, "gap_slope_with_log_volume_eV": null, "least_direct_gap_slope_with_log_volume_eV": -0.19, "hydrostatic_bulk_modulus_GPa": 43.9}, "structure": {"cell": {"a": 13.809, "b": 5.704, "c": 7.077, "beta": 115.48}, "sites": [["Pb", "4i", 0.0265, 0, 0.2723], ["Pb", "4i", 0.3538, 0, 0.8957], ["S", "4i", 0.3315, 0, 0.3418], ["O", "4g", 0, 0.2471, 0], ["O", "4i", 0.2146, 0, 0.2871], ["O", "4i", 0.3946, 0, 0.5722], ["O", "8j", 0.1429, 0.2882, 0.7504]], "relaxed_in": "r²SCAN", "starting_structure": "a measured one from the Crystallography Open Database"}, "ground_state": {"method": "r²SCAN", "program": "dft", "energy_above_hull_meV_per_atom": 0, "band_gap_eV": 3.61, "band_gap_with_spin_orbit_eV": 3.45, "magnetic_order": "none"}, "notes_on_the_results": {"notes": ["With 2% less and more volume (steps of 0.02 in ln V), and the shape and atoms relaxed, the pressure changes by +0.92 and −0.84 GPa, which is a bulk modulus of 43.9 GPa. Each 1% of volume changes a by 0.20%, b by 0.33% and c by 0.35%, and the angles too.", "The r²SCAN gap changes by −63 meV when squeezed and by +21 meV when stretched. Those make no single slope. The squeezed side alone gives a dE/d ln V of 3.16 eV and the stretched side 1.07, and neither counts as a result.", "The least direct gap changes by +7 meV when squeezed and by 0 meV when stretched, so its dE/d ln V is −0.19 eV and its dE/dP is 4.3 meV per GPa. The two sides differ, so that slope is rough.", "A slope of under 1 eV in the volume is within the method's error, so even its sign is unsure."]}, "run_times": {"this_property": ["r²SCAN relaxation in a fixed cell, 9 runs (16 atoms, 160 k-points): from 11 s (1 step) to 37 s (6 steps) on 16 vCPUs, summing to 3.6 min.", "r²SCAN single point with band energies, 3 runs (16 atoms, 48 k-points, bands at 60 k-points): 8 to 9 s each on 16 vCPUs (AMD EPYC), summing to 25 s.", "Together these used 64 vCPU-minutes."]}}